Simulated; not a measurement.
{"formula": "Sr3Ag3Zn8", "space_group": "Immm", "property": "plasma frequency and Fermi velocity", "method": {"name": "r²SCAN", "program": "The DFT code and BoltzTraP2 26.3.1", "known_error": "In our tests on 28 metals, its plasma frequencies missed the measured ones by 13% in the median and were mostly too high, most of all in the magnets Fe and FeSn, at 1.7 and 2.6 times the measured."}, "notes": ["BoltzTraP2 interpolated the bands from 6336 irreducible k-points. The sums over the Fermi surface are at 300 K, without spin–orbit coupling. The plasma frequency is Drude's, unscreened. All electrons are taken to have one mean free path λ, which isn't calculated. Correlations that make electrons heavier are left out."], "values": {"plasma_frequency_eV": 4.39, "rms_fermi_velocity_1e5_m_per_s": 5.67, "resistivity_times_mean_free_path_1e-16_ohm_m2": 16.2, "lowest_plasma_frequency_eV": 3.85, "highest_plasma_frequency_eV": 4.95, "resistivity_times_mean_free_path_along_best_axis_1e-16_ohm_m2": 13.1, "resistivity_times_mean_free_path_along_worst_axis_1e-16_ohm_m2": 22.0}, "structure": {"cell": {"a": 4.511, "b": 9.43, "c": 13.48}, "sites": [["Sr", "2a", 0, 0, 0], ["Sr", "4i", 0, 0, 0.3072], ["Ag", "2d", 0.5, 0, 0.5], ["Ag", "4h", 0, 0.2178, 0.5], ["Zn", "8l", 0, 0.2787, 0.1306], ["Zn", "8l", 0, 0.3556, 0.3268]], "relaxed_in": "r²SCAN", "starting_structure": "a calculated one from the Alexandria database"}, "ground_state": {"method": "r²SCAN", "program": "dft", "energy_above_hull_meV_per_atom": 52, "magnetic_order": "none"}, "notes_on_the_results": {"notes": ["The plasma frequency is 4.95 eV along a, 4.32 along c and 3.85 along b, with a root mean square of 4.39. On their own k-mesh, these sums have 0.47 states per eV and atom at the Fermi level.", "The resistivity times λ is 13.1 × 10⁻¹⁶ Ω m² along a, 15.8 along c and 22.0 along b, with a harmonic mean of 16.2."]}, "run_times": {"this_property": ["r²SCAN single point with band energies, 16 runs (14 atoms, 144 k-points): from 11 s (bands at 54 k-points) to 75 s (bands at 1,267 k-points) on 16 vCPUs (AMD EPYC), summing to 12 min.", "BoltzTraP2, band interpolation and Boltzmann transport, 5 runs (14 atoms, 8 bands): from 5 s (54 irreducible k-points) to 28 s (2,236 irreducible k-points) on 4 vCPUs (Intel Xeon), summing to 54 s.", "BoltzTraP2, band interpolation and Boltzmann transport (14 atoms, 8 bands, 6,336 irreducible k-points): 2.3 min on 32 vCPUs (Intel Xeon).", "Together these used 4.4 vCPU-hours."]}}